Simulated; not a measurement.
{"formula": "AgGaSn", "space_group": "Cm", "property": "electric field gradients and quadrupole couplings", "method": {"name": "r²SCAN", "program": "dft", "known_error": "In our tests on 74 crystals, 83 quadrupole couplings of various elements lay typically 10% from the measured ones, and within 25% four times in five, though small ones can be far off."}, "notes": ["The gradients are for atoms at rest. Vzz is the tensor's principal value of largest size. A coupling is the size of eQVzz/h, for the isotope's tabulated quadrupole moment Q (Stone, IAEA, INDC(NDS)-0833, 2021). A site's number counts its element's sites in the structure's order.", "Spin–orbit coupling is left out, which can move the gradients at and beside Sn. In our tests it moved some heavy elements' by next to nothing, and Bi's in Bi₂Se₃ by over half.", "The remaining notes are on the crystal's structure and ground state.", "r²SCAN puts grey tin, the reference for Sn, about 0.1 eV per atom too far below white tin, the metal (against the real difference in Mehl et al., arXiv:2010.07168). So a metal's formation energy can be about 0.1 eV too high for each Sn atom, as our fit to measured intermetallics also finds, with a wide scatter. That changes its energy above the hull only where elemental Sn is a competing phase."], "caution": "Some of these results are doubtful; see the notes after them.", "values": {"sites": {"Ag1": {"Vzz_1e21_V_per_m2": -2.78, "asymmetry": 0.94}, "Ag2": {"Vzz_1e21_V_per_m2": -2.21, "asymmetry": 0.97}, "Ga1": {"Vzz_1e21_V_per_m2": -6.38, "asymmetry": 0.09, "Vzz_axis": "at 42° to its shortest bond (to Ag)", "isotope": "69Ga", "quadrupole_coupling_size_MHz": 26.4, "highest_NQR_line_MHz": 13.2}, "Ga2": {"Vzz_1e21_V_per_m2": -4.09, "asymmetry": 0.92, "Vzz_axis": "at 43° to its shortest bond (to Ga)", "isotope": "69Ga", "quadrupole_coupling_size_MHz": 16.9, "highest_NQR_line_MHz": 9.58}, "Sn1": {"Vzz_1e21_V_per_m2": -9.84, "asymmetry": 0.55}, "Sn2": {"Vzz_1e21_V_per_m2": -4.79, "asymmetry": 0.47}}}, "structure": {"cell": {"a": 12.979, "b": 3.325, "c": 5.712, "beta": 92.29}, "sites": [["Ag", "2a", 0, 0, 0], ["Ag", "2a", 0.3611, 0, 0.2691], ["Ga", "2a", 0.3628, 0, 0.7711], ["Ga", "2a", 0.7253, 0, 0.5357], ["Sn", "2a", 0.0327, 0, 0.5036], ["Sn", "2a", 0.6876, 0, 0.0345]], "relaxed_in": "r²SCAN", "starting_structure": "a calculated one from the Alexandria database"}, "ground_state": {"method": "r²SCAN", "program": "dft", "energy_above_hull_meV_per_atom": 112, "magnetic_order": "none"}, "notes_on_the_results": {"notes": ["By Löwdin's projections, Ga1's p orbital along the axis of Vzz holds 0.88 electrons, and the two across it 0.64 each on average; Ga2's p orbital along the axis of Vzz holds 0.73 electrons, and the two across it 0.67 each on average. These counts move charge from anions to cations, so they compare only between sites with like neighbours, and to about 0.03 electron. In our tests such counts followed large changes of a gradient, but not always those of about 10%.", "At Ag1, Ag2, Sn1 and Sn2, a coarser mesh of k-points may change the gradient by up to a quarter, or by 0.04 × 10²¹ V/m² where it is small.", "Where the asymmetry is near 1, Vzz's sign and axis say little."]}, "run_times": {"this_property": ["r²SCAN single point with electric field gradients, 2 runs (6 atoms): 21 s (1,500 k-points) and 41 s (3,300 k-points) on 16 vCPUs (AMD EPYC).", "r²SCAN single point (6 atoms, 756 k-points): 64 s on 4 vCPUs (AMD EPYC).", "Together these used 21 vCPU-minutes."]}}